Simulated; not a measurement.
{"formula": "Y2MgTiN", "space_group": "P4/mmm", "property": "orbital make-up of the electronic states", "method": {"name": "r²SCAN, with Löwdin's projections of the states", "program": "our DFT code", "known_error": "In our tests on 61 crystals, our DFT code and VASP agreed within 0.05 eV on a centre and 1 point on a share nine times in ten, but another choice of orbitals often changes a share by 10 to 60% of itself, and typically moves a centre by 0.1 eV, or by 0.3 for an early metal's d and 0.7 for a metal's p."}, "notes": ["Our DFT code projects the states on free atoms' orbitals, made orthogonal by Löwdin's method, and our own script averages over energy, so counts and shares are approximate.", "A shell's centre is the mean energy of the middle 80% of its filled states, over all its element's atoms, and its marks are the means around their 10% and 90% points. Its count includes its share of the bonds, so a formally empty shell has one too.", "What a shell has below the lowest energy that is counted, as in the 2s bands of N, O and F, is left out, so its count can be short.", "Energies are from the Fermi level, and states are counted down to −12 eV. A shell may have gaps between its marks, so its centre is a mean and needn't be a level. Weight in a distant band can pull a mark far out, and the centre too.", "Densities of states are of both spins, and are converged to about 5%, except beside narrow peaks and in dips. Those at the Fermi level are averaged over about 0.1 eV, so beside a steep edge they take in its tail.", "The rest of the states lies in shells that aren't named, such as most elements' outer s, or in no orbital, as between the atoms. Most metals' empty p shells aren't projected on, so their neighbours' counts and shares take in part of that weight.", "The d shell of Y is wide enough to take in part of the neighbours' states, so its weight in the filled states and at the Fermi level can be too high.", "The remaining notes are on the crystal's structure and ground state.", "r²SCAN can give a metal moments that are too large, or that the real one lacks, and can choose the wrong order."], "values": {"filled_shells": {"Y 4d": {"electrons_per_atom": 2.2, "centre_eV": -1.51, "lower_mark_eV": -4.1, "upper_mark_eV": -0.3}, "Ti 3d": {"electrons_per_atom": 2.7, "centre_eV": -1.5, "lower_mark_eV": -4.5, "upper_mark_eV": -0.2}, "N 2p": {"electrons_per_atom": 4.2, "centre_eV": -4.05, "lower_mark_eV": -5.1, "upper_mark_eV": -3.0}}, "states_at_the_fermi_level_per_eV_per_atom": 0.63, "mean_states_per_eV_per_atom_in_ranges_from_the_fermi_level": {"−1.5 to 0 eV": 0.75, "−0.3 to 0 eV": 0.64, "0 to 0.3 eV": 0.61, "0 to 1.5 eV": 0.61}, "shares_at_the_fermi_level_percent": {"Y 4d": 48, "Ti 3d": 34, "N 2p": 1, "the rest": 17}, "states_at_the_fermi_level_per_eV_per_atom_of_its_element": {"Y 4d": 0.76, "Ti 3d": 1.07, "N 2p": 0.037}}, "structure": {"cell": {"a": 5.016, "c": 4.07}, "sites": [["Y", "2e", 0, 0.5, 0.5], ["Mg", "1a", 0, 0, 0], ["Ti", "1c", 0.5, 0.5, 0], ["N", "1d", 0.5, 0.5, 0.5]], "relaxed_in": "r²SCAN", "starting_structure": "a calculated one from the Alexandria database"}, "ground_state": {"method": "r²SCAN", "program": "our DFT code", "energy_above_hull_meV_per_atom": 86, "magnetic_order": "antiferromagnetic"}, "notes_on_the_results": {"notes": ["Within 1.5 eV of the Fermi level the density of states, per eV and atom and averaged over about 0.1 eV, is highest (1.19) at the upper end of that range. Within 1.5 eV of the Fermi level it is lowest (0.36) at +0.90 eV."]}, "run_times": {"this_property": ["Our DFT code, r²SCAN single point with density of states (10 atoms, 252 k-points, 1,456-point k-mesh for the density of states, spin-polarised): 31 s on 16 vCPUs (AMD EPYC)."]}}